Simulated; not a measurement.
{"formula": "RbCdSbBr6", "space_group": "P312", "property": "refractive index and optical absorption", "method": {"name": "r²SCAN+rVV10 by independent particles, moved to HSE06's gap, without excitons, local fields, phonons or spin–orbit coupling", "program": "dft", "known_error": "In our tests on 54 crystals with direct gaps over 1.2 eV, it missed the refractive index measured below the gap by 3% on average, while Abbe numbers were about a quarter too high, and absorption near the edge was often only half the measured."}, "notes": ["If p, d or f levels of Sb form a band edge, spin–orbit coupling mixes them, which can shrink the spread between polarisations.", "The onsets share the error of HSE06's gap. In our tests on 31 oxides and halides of Zn, Cd, Ga, In, Ge, Sn or Sb, HSE06's gap was nearly always narrower than the measured one, by 0.55 eV on average.", "Coordinates of k are in the reciprocal axes of the conventional cell.", "The remaining notes are on the crystal's structure and ground state.", "The gap of a halide in r²SCAN+rVV10 is typically 25 to 35% too narrow, by our tests.", "With spin–orbit coupling a gap in r²SCAN+rVV10 is usually too narrow, so it needn't be nearer the real one than the gap without."], "caution": "Some of these results are doubtful; see the notes after them.", "structure": {"cell": {"a": 7.223, "c": 7.255}, "sites": [["Rb", "1a", 0, 0, 0], ["Cd", "1d", "1/3", "2/3", 0.5], ["Sb", "1f", "2/3", "1/3", 0.5], ["Br", "6l", 0.0042, 0.3768, 0.2754]], "relaxed_in": "r²SCAN+rVV10", "starting_structure": "a calculated one from the Alexandria database"}, "values": {"refractive_index_at_long_wavelengths": 2.0, "electronic_permittivity": 4.02, "refractive_index_at_589_nm": 2.11, "refractive_index_at_589_nm_by_polarisation": {"across c": 2.12, "along c": 2.08}, "birefringence_at_long_wavelengths": 0.028, "birefringence_at_589_nm": 0.038, "abbe_number": 13, "onset_of_direct_absorption_at_1_per_μm_eV": 3.69, "onset_above_band_gap_eV": 0.0, "onset_of_direct_absorption_at_10_per_μm_eV": 3.85, "direct_absorption_at_589_nm_per_μm": 0, "efficiency_of_an_ideal_solar_cell_0.5_μm_thick_by_direct_absorption_percent": 0.6}, "ground_state": {"method": "r²SCAN+rVV10", "program": "dft", "energy_above_hull_meV_per_atom": 44, "magnetic_order": "none"}, "notes_on_the_results": {"notes": ["Every transition is moved up by 0.50 eV, which makes the least direct gap 3.69 eV, as in HSE06. That is also its band gap.", "The transition across r²SCAN+rVV10's least direct gap, at a point near k = (0.67, −0.33, 0.22), is allowed: its Kane energy 2|p|²/m is 1.18 eV, as a mean over polarisations (1.8 across c and 0.00 along c).", "Some polarisation reaches 1 per μm at 3.69 eV, and at 3.80 eV all of them do, a spread of 0.10 eV. By axis, it is first reached at 3.69 eV across c and 3.80 eV along c.", "Up to 11 eV, the mean ε₂, smoothed by 0.1 eV, has peaks of 7.8 at 4.2 eV, 7.8 at 5.7 eV and 3.7 at 8.5 eV.", "Spin–orbit coupling, which is left out, narrows the least direct gap by 0.30 eV, and may move the onsets by as much."]}, "run_times": {"this_property": ["HSE06 single point with band energies (9 atoms, 3×3×3 k-mesh, bands at 6 k-points): 46 s on 16 vCPUs (Intel Xeon).", "r²SCAN+rVV10 single point with independent-particle optics (9 atoms, 4×4×4 k-mesh, 99 bands, k·p interpolation between the k-points): 29 s on 4 vCPUs (AMD EPYC).", "r²SCAN+rVV10 single point with independent-particle optics (9 atoms, 4×4×4 k-mesh, 1 k-point for the optics, 23 empty bands): 17 s on 4 vCPUs (AMD EPYC).", "Together these used 15 vCPU-minutes."]}}